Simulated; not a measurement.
{"formula": "AgFe2I6Cl2", "space_group": "P-3", "property": "electric field gradients and quadrupole couplings", "method": {"name": "r²SCAN+U+rVV10 (U = 2.5 eV on Fe)", "program": "dft", "known_error": "In our tests on 74 crystals, none a known magnet or with a U, 83 quadrupole couplings lay typically 10% from the measured ones, but small ones can be far off, and in four salts with nearly degenerate d orbitals Fe's Mössbauer splittings were mostly 1.6 to 3 times too large."}, "notes": ["The gradients are for atoms at rest. Vzz is the tensor's principal value of largest size. A coupling is the size of eQVzz/h, for the isotope's tabulated quadrupole moment Q (Stone, IAEA, INDC(NDS)-0833, 2021).", "Spin–orbit coupling is left out, which can move the gradients at and beside I. In our tests it moved some heavy elements' by next to nothing, and Bi's in Bi₂Se₃ by over half.", "The gradients are those of the magnetic state, whose order, uneven filling of the orbitals or slight distortion can give a site a gradient or an asymmetry that the structure's symmetry forbids. Where it makes a site's atoms differ, the largest is given. An NQR line leaves out the hyperfine field of that order, which would split it.", "The remaining notes are on the crystal's structure and ground state.", "r²SCAN+U+rVV10 can choose the wrong magnetic order, or give one to a crystal that really has none."], "caution": "Some of these results are doubtful; see the notes after them.", "structure": {"cell": {"a": 7.066, "c": 9.573}, "sites": [["Ag", "1a", 0, 0, 0], ["Fe", "2d", "1/3", "2/3", 0.2722], ["I", "6g", 0.0137, 0.3399, 0.8173], ["Cl", "2d", "1/3", "2/3", 0.4968]], "relaxed_in": "r²SCAN+U+rVV10 (U = 2.5 eV on Fe)", "starting_structure": "a calculated one from the Alexandria database"}, "values": {"sites": {"Ag": {"Vzz_1e21_V_per_m2": -0.7, "asymmetry": 0.0}, "Fe": {"Vzz_1e21_V_per_m2": -3.89, "asymmetry": 0.0}, "I": {"Vzz_1e21_V_per_m2": -37.2, "asymmetry": 0.87, "isotope": "127I", "quadrupole_coupling_size_MHz": 618, "highest_NQR_line_MHz": 167}, "Cl": {"Vzz_1e21_V_per_m2": 9.74, "asymmetry": 0.0, "Vzz_axis": "along c (towards a neighbouring Fe)", "isotope": "35Cl", "quadrupole_coupling_size_MHz": 19.2, "highest_NQR_line_MHz": 9.62}}}, "ground_state": {"method": "r²SCAN+U+rVV10", "program": "dft", "energy_above_hull_meV_per_atom": 170, "magnetic_order": "ferromagnetic", "kind_of_order_is_decided_in_this_method": false}, "notes_on_the_results": {"notes": ["By Löwdin's projections, Cl's p orbital along the axis of Vzz holds 1.73 electrons, and the two across it 1.89 each on average. These counts move charge from anions to cations, so they compare only between sites with like neighbours, and to about 0.03 electron. In our tests an imbalance of under 0.2 electron followed the gradient poorly.", "At Ag, Fe and I, a coarser mesh of k-points may change the gradient by up to a quarter, or by 0.04 × 10²¹ V/m² where it is small.", "Where the asymmetry is near 1, Vzz's sign and axis say little.", "The remaining notes are on the crystal's structure and ground state.", "The magnetic order is undecided, since the lowest states are too close to rank with confidence.", "The Fe ions lie on a symmetry axis and, by a rough count from the net moment, may have their d level partly filled. Uniform strains that split it led to no clearly lower state, but no run started from a Jahn–Teller distortion that alternates from ion to ion. So r²SCAN+U+rVV10 could have missed a gap that needs such a distortion, or an order of the orbitals or charges.", "The electrons with a U may settle in several states, and this is the lowest that a search found in this cell.", "The ground state's Fermi level lies about 0.2 eV below a gap of about 1.0 eV, with 1 hole between them for every 11 atoms.", "The crystal comes out as a metal with its U, which suits insulators: a U favours moments, and an order of charges or orbitals that would open a gap can be missed."]}, "run_times": {"this_property": ["r²SCAN+U+rVV10 single point with electric field gradients, 2 runs (11 atoms, spin-polarised): 49 s (294 k-points) and 3.0 min (486 k-points) on 16 vCPUs (Intel Xeon).", "r²SCAN+U+rVV10 single point (11 atoms, 294 k-points, spin-polarised): 52 s on 16 vCPUs (Intel Xeon).", "Together these used 76 vCPU-minutes."]}}